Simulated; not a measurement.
{"formula": "Pt2MnSi", "space_group": "Cmcm", "property": "optical response and colour of a metal", "method": {"name": "r²SCAN", "program": "dft", "known_error": "In our tests on 21 metals, its reflectance near 633 nm missed the measured one by 4 percentage points in the median, but by 19 to 28 in copper, TiN and AuAl₂, and in an earlier test by 38 in VN."}, "notes": ["The spectrum is that of independent particles, without local fields or spin–orbit coupling. The free electrons' damping isn't calculated, but taken as 0.1 eV. The transitions between bands are smeared by 0.1 eV, and their lifetimes, which would smooth peaks and dips, are left out.", "A reflectance is a flat surface's at normal incidence, and the colour is that of its mirror reflection in daylight. They and ε are means over polarisations. The film is free-standing and has that mean ε, and the sunlight is AM1.5G. The sphere is far smaller than the wavelength, and a value for a range is a mean over photon energy.", "These are the figures of the magnetic order that is given, and can change much with that order. The plasma energy and colour can be far off if the moments are false.", "The lowest plasmon is taken as the first energy at which ε₁ rises through zero with an ε₂ under 2, or under 5 if that zero is sharp. The strongest peak of energy loss can lie far higher. Over 8 eV ε₁ often grazes zero, so the plasmon can be many eV wide, and another zero could have counted. Its energy hasn't been tested against measurement.", "The remaining notes are on the crystal's structure and ground state.", "r²SCAN can give a metal moments that are too large, or that the real one lacks, and can choose the wrong order."], "caution": "The crystal's structure or ground state is in some doubt; see the notes after the results.", "structure": {"cell": {"a": 3.401, "b": 10.107, "c": 6.941}, "sites": [["Pt", "8f", 0, 0.1341, 0.0421], ["Mn", "4c", 0, 0.4662, 0.25], ["Si", "4c", 0, 0.7389, 0.25]], "relaxed_in": "r²SCAN", "starting_structure": "a calculated one from the Alexandria database"}, "values": {"unscreened_plasma_energy_of_free_electrons_eV": 4.74, "least_unscreened_plasma_energy_over_polarisations_eV": 3.82, "polarisation_of_plasmon_and_onset": "along a", "lowest_plasmon_eV": 16.56, "interband_onset_eV": null, "reflectance_percent": {"450 nm": 48, "550 nm": 47, "633 nm": 48, "650 nm": 48}, "permittivity_at_633_nm": {"ε1": 6.8, "ε2": 19}, "interband_ε2": {"0.5 eV": 13, "0.75 eV": 11, "1 eV": 16, "1.25 eV": 17, "1.5 eV": 17, "2 eV": 19, "3 eV": 14, "5 eV": 10}, "colour_CIELAB": {"L*": 75, "a*": 0, "b*": 0, "C*": 0}, "sunlight_absorbed_by_an_opaque_piece_percent": 49, "daylight_through_a_10_nm_film_percent": 25, "width_of_hyperbolic_range_eV": 0.0, "absorption_of_a_small_sphere_in_water_um2_per_um3": {"400 to 700 nm": 13, "700 to 1350 nm": 6.3}, "mean_interband_ε2_from_800_to_2500_nm": 15}, "ground_state": {"method": "r²SCAN", "program": "dft", "energy_above_hull_meV_per_atom": 2, "magnetic_order": "ferromagnetic", "kind_of_order_is_decided_in_this_method": false}, "notes_on_the_results": {"notes": ["The DFT code found the electrons' ground state again for the spectrum, with its own PAW datasets, at the structure that an earlier build had relaxed. The spectrum's ε₁ includes, at each photon energy, the part from the empty bands above those that are summed, and from the atoms' cores where their datasets allow that.", "The free electrons' plasma energy is 4.74 eV (5.8 along a, 3.8 along b and 4.4 along c). The plasmon is given for light polarised along a, where the crystal conducts best. That polarisation's ε₁ first rises through zero at 1.46 eV, but with an ε₂ of 13 that is too damped to count as a plasmon. The lowest zero that is sharp, or has little loss, is the plasmon at 16.56 eV.", "Up to 8 eV, the mean ε₂ of the transitions between bands has a local peak of 19 at 2.0 eV. For light polarised along a, the ε₂ of the transitions between bands is already over 1 at 0.3 eV, the lowest energy that is looked at, so no onset is given. A clear window, in which it stays under 1 just above the plasmon, is looked for only where the plasmon lies under 5 eV.", "At 633 nm, by axis, ε is 4.5 + 15i along a, 5.9 + 27i along b and 9.9 + 17i along c. Depending on the polarisation, it reflects 45% along a, 55% along b and 45% along c, a contrast of 11 points by the unrounded values.", "The absorption of a small sphere of it in water has no strong, clear peak between 0.5 and 5 eV, but rises to 45 μm² per μm³ by 5 eV. The sphere's plasmon needs ε₁ near −3.5 and a small ε₂.", "From 4.93 eV to 7.88 eV, ε₁ is negative for one polarisation and positive for another, and that is the widest of several such stretches. But to count as hyperbolic it has to be larger in size than ε₂ in both, and no such range is 0.05 eV wide. Within that stretch it comes nearest at 5.11 eV, where ε is 1.4 + 9.1i along a, 0.62 + 8.5i along b and −1.8 + 12i along c.", "ε₁ only grazes zero at the plasmon of 16.56 eV, so a small change in ε₁ would remove that crossing. At energies just above the plasmon it stays under 0.03, and it turns negative again at 16.86 eV. Its widest positive stretch after that is from 20.10 eV to the spectrum's end, at 24.00 eV.", "The remaining notes are on the crystal's structure and ground state.", "The magnetic order is undecided, since the lowest states are too close to rank with confidence."]}, "run_times": {"this_property": ["r²SCAN single point with independent-particle optics (8 atoms, 800 k-points, 67 empty bands, k·p interpolation between 400 of the k-points, spin-polarised): 75 s on 16 vCPUs (Intel Xeon)."]}}